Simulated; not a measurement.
{"formula": "CaEu2IrO6", "space_group": "P2_1/c", "property": "relaxed structure and formation energy", "method": {"name": "r²SCAN", "program": "our DFT code", "known_error": "On oxides and halides in our tests, it missed measured formation enthalpies by 0.07 eV per atom and volumes by 1% on average. Its competing phases and elements may have used any of our builds. Put on one zero, their energies agreed within 0.13 meV per atom in nine of ten, but about one magnetic run in fifty ended in another state."}, "notes": ["A learned potential took the relaxation's first steps, and DFT finished it. No distortion of lower symmetry was looked for, except any that an order of spins or orbitals brings, so the crystal may be unstable against one.", "The values with spin–orbit coupling rest on a further run, with no atom moved and the spins started along c. All the others leave it out. In our tests on six compounds, our DFT code and VASP differed by 0.01 eV per atom on average in the coupling's effect on the formation energy.", "The hull is built from a list of measured and predicted phases of these elements, in the same method. Most of those were relaxed by a learned potential and then loosely by DFT, which in a few left the potential's cell as it was.", "In our tests the cohesive energies of 22 transition metals missed by 0.4 eV per atom on average, and a compound carries its elements' errors in proportion.", "A label such as O1 counts that element's sites, in the structure's order.", "Our list of phases has no other structure of this formula, so none was compared.", "r²SCAN can make the volume of a compound of divalent Eu 5% too small. It also binds trivalent Eu too weakly, by about 0.6 eV for each Eu atom beyond its usual error, in our test against measurement.", "The magnetic orders were compared without spin–orbit coupling, which is strong on Ir, and can change which is lowest.", "r²SCAN can give a metal moments that are too large, or that the real one lacks, and can choose the wrong order."], "caution": "Some of these results are doubtful; see the notes after them.", "structure": {"cell": {"a": 5.585, "b": 5.862, "c": 9.744, "beta": 124.24}, "sites": [["Ca", "2a", 0, 0, 0], ["Eu", "4e", 0.2712, 0.0644, 0.7513], ["Ir", "2d", 0.5, 0, 0.5], ["O", "4e", 0.1529, 0.0461, 0.2687], ["O", "4e", 0.2687, 0.681, 0.0556], ["O", "4e", 0.3929, 0.2164, 0.0654]], "relaxed_in": "r²SCAN", "before_relaxation": {"source": "a guess, made by putting other elements into another crystal's structure, and relaxing or resizing it with learned potentials", "space_group": "P2_1/c", "cell": {"a": 5.638, "b": 5.83, "c": 9.812, "beta": 124.63}, "sites": [["Ca", "2a", 0, 0, 0], ["Eu", "4e", 0.2652, 0.0599, 0.749], ["Ir", "2d", 0.5, 0, 0.5], ["O", "4e", 0.151, 0.0483, 0.2683], ["O", "4e", 0.2683, 0.6824, 0.0575], ["O", "4e", 0.394, 0.2164, 0.0646]]}}, "values": {"formation_energy_eV_per_atom": -2.515, "energy_above_hull_meV_per_atom": 14, "cohesive_energy_eV_per_atom": 5.58, "band_gap_eV": 0.0, "states_at_fermi_level_per_eV_per_atom": 0.7, "unenhanced_sommerfeld_coefficient_mJ_per_K2_per_mol_of_atoms": 1.64, "density_g_per_cm3": 7.96, "volume_Å3_per_atom": 13.18, "magnetic_order": "ferrimagnetic", "kind_of_order_is_decided_in_this_method": true, "net_moment_μB_per_formula_unit": 11.0, "formation_energy_with_spin_orbit_eV_per_atom": -2.54, "band_gap_with_spin_orbit_eV": 0.0, "states_at_fermi_level_with_spin_orbit_per_eV_per_atom": 0.82, "dimensions_of_bonding": 3, "is_polar": false, "nearest_neighbours_Å": {"Ir–O": 1.97, "Ca–O": 2.26, "Eu–O": 2.36}, "neighbours": {"Ca": "6 O (2 at 2.26, 2 at 2.27 and 2 at 2.29 Å) [CaO₆ octahedron, angles 86 to 94°]", "Eu": "8 O at 2.36 to 2.89 Å [1 more O at 3.39 Å]", "Ir": "6 O (2 at 1.97, 2 at 1.99 and 2 at 2.00 Å) [IrO₆ octahedron]", "O1": "1 Ir at 2.00 Å, 1 Ca at 2.27 Å and 2 Eu at 2.36 and 2.41 Å", "O2": "1 Ir at 1.97 Å, 1 Ca at 2.26 Å and 3 Eu (1 at 2.38, 1 at 2.63 and 1 at 2.89 Å)", "O3": "1 Ir at 1.99 Å, 1 Ca at 2.29 Å and 3 Eu (1 at 2.38, 1 at 2.60 and 1 at 2.88 Å)"}, "shortest_distances_of_other_pairs_Å": {"Eu–Ir": 3.25, "Ca–Eu": 3.26, "Eu–Eu": 3.9}, "lowest_mixture_of_other_formulas": [{"formula": "Eu2Ir2O7", "space_group": "Fd-3m", "share_of_atoms": 0.55, "formation_energy_eV_per_atom": -2.003, "structure_is_from": "the Materials Project"}, {"formula": "Eu2O3", "space_group": "Ia-3", "share_of_atoms": 0.25, "formation_energy_eV_per_atom": -3.137}, {"formula": "CaO", "space_group": "Fm-3m", "share_of_atoms": 0.2, "formation_energy_eV_per_atom": -3.219, "structure_is_from": "the Materials Project"}], "energy_above_that_mixture_meV_per_atom": 14}, "notes_on_the_results": {"notes": ["The states at the Fermi level are averaged over about 0.1 eV. Its bands overlap so little that this average may be what gives it most of them, so they and the Sommerfeld coefficient are only rough.", "Through its 6 O, Ca shares faces with 2 Eu, edges with 4 Eu, and corners with 2 Eu and 6 Ir. Through its 8 O, Eu shares faces with 1 Ca and 1 Ir, edges with 2 Ca, 4 Eu and 2 Ir, and corners with 1 Ca, 6 Eu and 1 Ir. Through its 6 O, Ir shares faces with 2 Eu, edges with 4 Eu, and corners with 6 Ca and 2 Eu.", "The formation energy is relative to fcc Ca, distorted bcc Eu (antiferromagnetic in r²SCAN), fcc Ir and O₂ molecules.", "The relaxed crystal is itself among the listed phases, one built by analogy with a form of Sr₂CaIrO₆.", "Its Eu has a moment of about 6 μB, which marks it as trivalent, or nearly so. The real trivalent ion has no moment in its ground state, since its orbital moment, which is left out here, cancels its spin. r²SCAN also puts its one empty majority-spin 4f level at or just above the Fermi level, which closes any real gap or makes it far too narrow.", "It has no gap, as the valence and conduction bands overlap, by at least 0.09 eV. r²SCAN puts europium's filled 4f states too high, which often closes a gap, and then makes its magnetic order unreliable. In that functional the crystal's electrons nearly fill whole bands, so the real one may well be a semiconductor."]}, "run_times": {"relaxation_and_ground_state": ["The learned potential PET-OMat, first guess at the structure, which DFT may not use (20 atoms): 7 s on 4 vCPUs (Intel Xeon).", "Our DFT code, r²SCAN single point (20 atoms, 36 k-points, spin-polarised): 55 s on 4 vCPUs (Intel Xeon).", "Our DFT code, r²SCAN single point, 24 runs (spin-polarised): from 14 s (20 atoms, 72 k-points, light settings) to 1.8 min (40 atoms, 180 k-points) on 16 vCPUs (Intel Xeon), summing to 15 min.", "Our DFT code, r²SCAN relaxation, 3 runs (spin-polarised): from 81 s (20 atoms, 150 k-points, 6 steps) to 2.6 min (20 atoms, 150 k-points, 10 steps) on 16 vCPUs (Intel Xeon), summing to 6.2 min.", "Our DFT code, r²SCAN single point with band energies, 2 runs (20 atoms, 360 k-points, spin-polarised): 58 s (bands at 10 k-points) and 2.5 min (bands at 226 k-points) on 16 vCPUs (Intel Xeon).", "Our DFT code, r²SCAN single point with density of states (20 atoms, 72 k-points, 576-point k-mesh for the density of states, spin-polarised): 47 s on 16 vCPUs (Intel Xeon).", "Our DFT code, r²SCAN+SOC single point with density of states (20 atoms, 72 k-points, 576-point k-mesh for the density of states): 3.3 min on 16 vCPUs (Intel Xeon).", "Together these used 7.8 vCPU-hours."]}}